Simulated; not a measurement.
{"formula": "Ba3IrO6", "space_group": "P4/mnc", "property": "band gap", "method": {"name": "HSE06, without phonons or spin–orbit coupling", "program": "dft", "known_error": "In our one test on a magnet of a 4d or 5d metal HSE06's gap was about 2 eV wider than the measured one, and in 44 magnetic insulators of 3d metals it missed by 0.7 eV on average."}, "notes": ["Whether the gap is direct is judged in the zone of the magnetic cell, which is twice as large as the crystal's primitive cell and folds its bands.", "Spin–orbit coupling, which is left out, may change this gap.", "The remaining notes are on the crystal's structure and ground state.", "The magnetic orders were compared without spin–orbit coupling, which is strong on Ir, and can change which is lowest.", "r²SCAN can choose the wrong magnetic order, or give one to a crystal that really has none."], "caution": "The crystal's structure or ground state is in some doubt; see the notes after the results.", "structure": {"cell": {"a": 6.134, "c": 8.931}, "sites": [["Ba", "2a", 0, 0, 0], ["Ba", "4d", 0, 0.5, 0.25], ["Ir", "2b", 0, 0, 0.5], ["O", "4e", 0, 0, 0.2821], ["O", "8h", 0.2229, 0.3521, 0]], "relaxed_in": "r²SCAN", "starting_structure": "a calculated one from the Alexandria database"}, "values": {"band_gap_eV": 1.86, "gap_type": "indirect", "least_direct_gap_eV": 1.96, "band_gap_with_spin_orbit_eV": null}, "ground_state": {"method": "r²SCAN", "program": "dft", "energy_above_hull_meV_per_atom": 17, "band_gap_eV": 0.74, "band_gap_with_spin_orbit_eV": 0.66, "magnetic_order": "antiferromagnetic"}, "notes_on_the_results": {"notes": ["HSE06 with spin–orbit coupling isn't set up here for magnets. The change that the coupling makes in r²SCAN would leave a gap of 1.77 eV, but what it does to this partly filled shell there needn't hold in HSE06.", "The remaining notes are on the crystal's structure and ground state.", "The crystal lies 17 meV per atom above another structure of this formula, one from OQMD in space group C2/m."]}, "run_times": {"this_property": ["HSE06 single point with band energies (40 atoms, 3×3×3 k-mesh, bands at 3 k-points, spin-polarised): 84 s on 32 vCPUs (AMD EPYC)."]}}